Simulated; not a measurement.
{"subject": "A step of wet etching: the Si–O bond of Si(OSiH₃)₂(CH₃)–OSiH₃, attacked in water by HF, with 3 further water molecules", "context": "The cluster is a free molecule that stands for one site of a low-k organosilicate, with no lattice to hold it. The etchant is met in dilute HF. Clusters and etchants are crossed systematically, so this needn't be a workable etch, and one step's rate isn't a film's etch rate.", "cluster_smiles": "C[Si:1](O[SiH3])(O[SiH3])[O:2][SiH3]", "etchant_smiles": "[FH:3]", "numbered_atoms": "1 is the centre, 2 leaves it, and 3 or an atom like it attacks. Protons on N, O, S and halogens are free to move, so the names are of the starting forms.", "total_charge": 0, "method": {"search": "A learned potential (OrbMol-v2), with a correction for the solvent that we fitted to DFT, searched at random for the complexes, intermediates and saddles, with protons passing directly or by way of the other molecules. It kept only paths on which the named etchant breaks the named bond, though a water may bind the centre too, and which leave the cluster's other bonds whole. So an attack by another of the molecules, on another bond or on a capping group may be faster. Most of that search ran on a quicker network that we taught to copy the potential, which then refined the lowest. All structures are closed shells, so no path by way of radicals, or of the solid's own electrons and holes, was searched.", "structures_and_vibrations": "B3LYP-D4 in PySCF, in a C-PCM continuum of water with SMD's radii (but at least 2 Å for metals), then converged the lowest candidates, followed each saddle downhill to both its ends by relaxations in short steps, and gave the vibrations, by differences of its forces. Its basis is def2-SVP on H to F, and def2-TZVP on heavier atoms without the main groups' f functions, with diffuse functions on N, chalcogens and halogens. Every structure, vibration and energy here is from DFT or beyond. ", "energies": "Final energies are single points by PySCF, in the def2-TZVPD basis with density fitting, in SMD's continuum of water at 25 °C, with SMD18's radii for Br and I and at least 2 Å for each metal. Elements past Kr have def2's scalar-relativistic core potentials, and there is no other relativity, no spin–orbit coupling and no counterpoise correction. The second continuum is C-PCM, with 1.2 times the van der Waals radii (1.32 Å for H, and at least 2.4 Å for metals) and no surface tensions. The values in a vacuum are on the same structures. There most ions with two or more negative charges don't bind their last electrons, which only the basis holds in. CCSD(T) is a composite estimate of its basis limit in a vacuum, with ωB97M-V's solvation energy added: Hartree–Fock in quadruple zeta, MP2's correlation extrapolated from triple and quadruple zeta (both by PySCF), and Psi4's DLPNO-CCSD(T) less its local MP2 in triple zeta, with its normal cut-offs, but for a tight one on pairs and looser ones on triples. The bases are jun-cc-pV(n+d)Z for H, B to F and Al to Cl, cc-pwCVnZ for the d block, and aug-cc-pwCVnZ less its highest diffuse shell for the heavier p block, with core potentials from Cu on. The d block's outer cores and the heavier p block's d shells are correlated, and other cores are frozen. On 14 small reactions of ours, the local approximation was 0.014 eV (0.6% of their mean size) from canonical CCSD(T) on average, and at most 0.04 eV (3%), and bound every complex a little too weakly.", "charges_and_bond_orders": "Charges, Wiberg's bond orders (both in intrinsic atomic orbitals) and frontier levels are ωB97M-V's in SMD. Atoms are numbered by their lines in that point's own structure, and angles are in degrees.", "free_energies": "A free energy adds to each method's energy the zero-point and thermal terms of a rigid rotor and harmonic oscillator, with Grimme's free-rotor entropy for soft modes, at 1 mol/L. Each state is the lowest arrangement that was found for it, with no symmetry number or entropy of conformers, so values are for one bond. Changes of conformer and of hydrogen bonds, the moves of protons away from an intermediate's centre or within the reactants' and products' complexes, and a metal's uptake of water are all taken to be fast.", "barriers_and_rates": "The barrier is the largest rise in free energy along the path, from the separate reactants, their complex, or any intermediate that is reached before that rise's top. B3LYP-D4, with estimated thermal terms, judges which minima off the path are so reached. But where such a minimum seemed deep enough to raise the barrier, and its way in lay within about 30 kJ/mol of that top, ωB97M-V at 25 °C settles it for all methods. Every method's barrier is along the path that is lowest by ωB97M-V, which needn't be its own lowest. Rates are Eyring's, with no tunnelling or recrossing. The continuum is that of pure water at 25 °C at every temperature, which is a rough stand-in for a hot or concentrated bath, and its own entropy is counted in the energy. Bringing molecules together costs a gas's entropy here, so a barrier from the separate reactants probably grows too fast with temperature, by roughly 15 kJ/mol in 100 K, and these rates give no reliable activation energy."}, "known_errors": "These calculations missed their check against measurements, in every method. On 31 measured rates of molecules in water, ωB97M-V's barriers are 13 kJ/mol (17%) off on average, which is over a hundredfold in rate. It orders 49 of 53 clearly different pairs of molecules' rates rightly, but its differences are about as far off as the measured ones are large. Against 19 etch rates of Si, Ge and their compounds, each taken as one site's barrier, it's 27 kJ/mol (30%) off, and orders only 16 of 21 clear pairs rightly, so it doesn't predict selectivities. Its 22 activation energies are 30 kJ/mol (51%) too low on average. No molecule tested an oxidation, fluoride's attack on Si, or any bond of Si or Ge but Si–O, and nothing tested HfO₂, ZrO₂, a low-k film or any III–V compound but AlN. For Si–O bonds, ωB97M-V's barriers are 13 kJ/mol (19%) too high on average for four methylsiloxanes with H₃O⁺ and OH⁻, but 30 (30%) too low against six etch rates of silica. In our own tests, three new searches in place of the one, with an earlier and less thorough way of following them up, moved 102 barriers by 4 kJ/mol (6%) on average, 13 of them by over 10, and by at most 26. Converging and vibrating the structures again in a triple-zeta basis on every atom moved 21 smaller cases' barriers by 1.2 kJ/mol (1.4%) on average, and by at most 4. The forces leave out the grid's response. Adding it, on a finer grid, moved 34 structures' free energies by 0.3 kJ/mol on average (0.4% of a typical barrier), and by at most 3.", "separate_reactants": {"about": "The zero of every level is the cluster alone at 1 mol/L, and the etchant together with its waters at 1 mol/L, each in the continuum.", "cluster": {"centre": "Si2", "centre's_charge": 1.84, "centre's_neighbours": [{"atoms": "Si2–O7", "group": "O(Si), which leaves", "length_ang": 1.637, "bond_order": 0.72, "charge": -1.01, "hydrogen_bonds_accepted": 0}, {"atoms": "Si2–C1", "group": "CH₃", "length_ang": 1.834, "bond_order": 0.82, "charge": -0.93, "angle_from_the_leaving_atom": 111}, {"atoms": "Si2–O3", "group": "O(Si)", "length_ang": 1.637, "bond_order": 0.72, "charge": -1.01, "hydrogen_bonds_accepted": 0, "angle_from_the_leaving_atom": 108}, {"atoms": "Si2–O5", "group": "O(Si)", "length_ang": 1.637, "bond_order": 0.72, "charge": -1.01, "hydrogen_bonds_accepted": 0, "angle_from_the_leaving_atom": 108}], "highest_filled_eV": -10.901, "lowest_empty_eV": 0.839}, "etchant_with_its_waters": {"molecules": "HF + 3 H₂O", "highest_filled_eV": -11.694}}, "mechanism": "associative: the centre takes a new group, and the bond breaks afterwards", "lowest_path_found": [{"point": "the reactants' complex", "molecules": "Si₄CH₁₂O₃ + HF + 3 H₂O", "free_energy_at_25_C_kJ_per_mol": {"ωB97M-V": 33.4, "PBE0-D3(BJ)": 31.1, "r²SCAN-D4": 33.0, "LC-ωPBE-D3(BJ)": 31.0, "CCSD(T)": 34.7, "ωB97M-V in C-PCM": 35.7}, "energy_without_thermal_terms_by_ωB97M-V_kJ_per_mol": -21.9, "centre": "Si2", "centre's_charge": 1.83, "centre's_neighbours": [{"atoms": "Si2–O7", "group": "O(Si), which leaves", "length_ang": 1.649, "bond_order": 0.7, "charge": -1.0, "hydrogen_bonds_accepted": 1}, {"atoms": "Si2–C1", "group": "CH₃", "length_ang": 1.835, "bond_order": 0.82, "charge": -0.94, "angle_from_the_leaving_atom": 112}, {"atoms": "Si2–O3", "group": "O(Si)", "length_ang": 1.644, "bond_order": 0.71, "charge": -1.0, "hydrogen_bonds_accepted": 1, "angle_from_the_leaving_atom": 106}, {"atoms": "Si2–O5", "group": "O(Si)", "length_ang": 1.624, "bond_order": 0.75, "charge": -1.0, "hydrogen_bonds_accepted": 0, "angle_from_the_leaving_atom": 108}]}, {"point": "saddle 1", "what": "Between the two ends of its descents, Si2–F9 forms, H25 moves from F9 to O11 and H28 moves from O11 to O10.", "unstable_mode_per_cm": "469i", "that_mode_mostly_changes": ["O11–H28", "O10–H28"], "free_energy_at_25_C_kJ_per_mol": {"ωB97M-V": 71.4, "PBE0-D3(BJ)": 74.7, "r²SCAN-D4": 63.2, "LC-ωPBE-D3(BJ)": 73.7, "CCSD(T)": 87.1, "ωB97M-V in C-PCM": 84.5}, "energy_without_thermal_terms_by_ωB97M-V_kJ_per_mol": 5.6, "centre": "Si2", "centre's_charge": 1.78, "centre's_neighbours": [{"atoms": "Si2–O7", "group": "O(Si), which leaves", "length_ang": 1.698, "bond_order": 0.64, "charge": -0.99, "hydrogen_bonds_accepted": 1}, {"atoms": "Si2–C1", "group": "CH₃", "length_ang": 1.867, "bond_order": 0.79, "charge": -0.91, "angle_from_the_leaving_atom": 120}, {"atoms": "Si2–O3", "group": "O(Si)", "length_ang": 1.748, "bond_order": 0.55, "charge": -1.03, "hydrogen_bonds_accepted": 0, "angle_from_the_leaving_atom": 92}, {"atoms": "Si2–O5", "group": "O(Si)", "length_ang": 1.674, "bond_order": 0.69, "charge": -1.01, "hydrogen_bonds_accepted": 0, "angle_from_the_leaving_atom": 117}, {"atoms": "Si2–F9", "group": "F", "length_ang": 1.872, "bond_order": 0.36, "charge": -0.61, "hydrogen_bonds_accepted": 1, "angle_from_the_leaving_atom": 86}], "other_changing_bonds": [{"atoms": "F9–H25", "length_ang": 1.516, "bond_order": 0.15}, {"atoms": "O10–H28", "length_ang": 1.204, "bond_order": 0.42}, {"atoms": "O11–H28", "length_ang": 1.212, "bond_order": 0.41}]}, {"point": "intermediate 1", "what": "an adduct", "molecules": "Si₄CH₁₂O₃F⁻ + H₃O⁺ + 2 H₂O", "free_energy_at_25_C_kJ_per_mol": {"ωB97M-V": 68.4, "PBE0-D3(BJ)": 73.1, "r²SCAN-D4": 64.0, "LC-ωPBE-D3(BJ)": 72.5, "CCSD(T)": 77.7, "ωB97M-V in C-PCM": 79.6}, "energy_without_thermal_terms_by_ωB97M-V_kJ_per_mol": -0.9, "centre": "Si2", "centre's_charge": 1.8, "centre's_neighbours": [{"atoms": "Si2–O7", "group": "O(Si), which leaves", "length_ang": 1.828, "bond_order": 0.47, "charge": -0.97, "hydrogen_bonds_accepted": 1}, {"atoms": "Si2–C1", "group": "CH₃", "length_ang": 1.867, "bond_order": 0.79, "charge": -0.91, "angle_from_the_leaving_atom": 92}, {"atoms": "Si2–O3", "group": "O(Si)", "length_ang": 1.697, "bond_order": 0.65, "charge": -0.99, "hydrogen_bonds_accepted": 1, "angle_from_the_leaving_atom": 90}, {"atoms": "Si2–O5", "group": "O(Si)", "length_ang": 1.677, "bond_order": 0.67, "charge": -1.0, "hydrogen_bonds_accepted": 0, "angle_from_the_leaving_atom": 87}, {"atoms": "Si2–F9", "group": "F", "length_ang": 1.771, "bond_order": 0.45, "charge": -0.64, "hydrogen_bonds_accepted": 0, "angle_from_the_leaving_atom": 175}]}, {"point": "saddle 2", "what": "Between the two ends of its descents, Si2–O7 breaks and H27 moves from O10 to O7.", "unstable_mode_per_cm": "466i", "that_mode_mostly_changes": ["O7–H27", "O10–H27"], "free_energy_at_25_C_kJ_per_mol": {"ωB97M-V": 61.3, "PBE0-D3(BJ)": 65.3, "r²SCAN-D4": 56.4, "LC-ωPBE-D3(BJ)": 64.4, "CCSD(T)": 70.5, "ωB97M-V in C-PCM": 70.0}, "energy_without_thermal_terms_by_ωB97M-V_kJ_per_mol": -0.1, "note": "By ωB97M-V, with the thermal terms, it lies under a neighbouring minimum, and so is no barrier from that side.", "centre": "Si2", "centre's_charge": 1.8, "centre's_neighbours": [{"atoms": "Si2–O7", "group": "O(Si), which leaves", "length_ang": 1.878, "bond_order": 0.42, "charge": -0.93, "hydrogen_bonds_accepted": 1}, {"atoms": "Si2–C1", "group": "CH₃", "length_ang": 1.863, "bond_order": 0.79, "charge": -0.91, "angle_from_the_leaving_atom": 91}, {"atoms": "Si2–O3", "group": "O(Si)", "length_ang": 1.688, "bond_order": 0.66, "charge": -0.99, "hydrogen_bonds_accepted": 1, "angle_from_the_leaving_atom": 89}, {"atoms": "Si2–O5", "group": "O(Si)", "length_ang": 1.672, "bond_order": 0.68, "charge": -0.99, "hydrogen_bonds_accepted": 0, "angle_from_the_leaving_atom": 85}, {"atoms": "Si2–F9", "group": "F", "length_ang": 1.75, "bond_order": 0.47, "charge": -0.64, "hydrogen_bonds_accepted": 0, "angle_from_the_leaving_atom": 174}], "other_changing_bonds": [{"atoms": "O7–H27", "length_ang": 1.242, "bond_order": 0.38}, {"atoms": "O10–H27", "length_ang": 1.175, "bond_order": 0.45}], "other_imaginary_modes_counted_as_real_per_cm": ["44i"]}, {"point": "the products' complex", "molecules": "Si₃CH₉O₂F + SiH₄O + 3 H₂O", "free_energy_at_25_C_kJ_per_mol": {"ωB97M-V": 22.2, "PBE0-D3(BJ)": 25.0, "r²SCAN-D4": 22.7, "LC-ωPBE-D3(BJ)": 26.2, "CCSD(T)": 25.9, "ωB97M-V in C-PCM": 30.8}, "energy_without_thermal_terms_by_ωB97M-V_kJ_per_mol": -39.3, "centre": "Si2", "centre's_charge": 1.89, "centre's_neighbours": [{"atoms": "Si2–O7", "group": "OH(Si), which leaves", "length_ang": 3.597, "bond_order": 0, "charge": -0.89, "hydrogen_bonds_accepted": 1}, {"atoms": "Si2–C1", "group": "CH₃", "length_ang": 1.831, "bond_order": 0.82, "charge": -0.94}, {"atoms": "Si2–O3", "group": "O(Si)", "length_ang": 1.626, "bond_order": 0.74, "charge": -1.01, "hydrogen_bonds_accepted": 0}, {"atoms": "Si2–O5", "group": "O(Si)", "length_ang": 1.619, "bond_order": 0.75, "charge": -1.01, "hydrogen_bonds_accepted": 0}, {"atoms": "Si2–F9", "group": "F", "length_ang": 1.624, "bond_order": 0.62, "charge": -0.59, "hydrogen_bonds_accepted": 0}]}], "barrier": {"at_25_C_kJ_per_mol": {"ωB97M-V": 71.4, "PBE0-D3(BJ)": 74.7, "r²SCAN-D4": 64.0, "LC-ωPBE-D3(BJ)": 73.7, "CCSD(T)": 87.1, "ωB97M-V in C-PCM": 84.5}, "range_over_the_methods_kJ_per_mol": 23.1, "that_range_as_percent_of_ωB97M-V's_barrier": 32, "by_ωB97M-V_it_runs": "from the separate reactants to saddle 1", "its_parts_by_ωB97M-V_kJ_per_mol": {"energy_in_a_vacuum": 40.2, "the_continuum": -34.7, "zero_point_energy": 5.1, "thermal_enthalpy": -4.3, "minus_T_times_entropy": 65.0}, "the_same_rise_by_the_structures'_B3LYP-D4_kJ_per_mol": 86.4}, "rates": [{"celsius": 25, "barrier_by_ωB97M-V_kJ_per_mol": 71.4, "log10_of_the_rate_per_second_with_1_mol_per_L_of_etchant": {"ωB97M-V": 0.3, "PBE0-D3(BJ)": -0.3, "r²SCAN-D4": 1.6, "LC-ωPBE-D3(BJ)": -0.1, "CCSD(T)": -2.5, "ωB97M-V in C-PCM": -2.0}, "log10_of_the_dilute_rate_constant_from_the_separate_reactants_by_ωB97M-V_L_per_mol_s": 0.3}, {"celsius": 80, "barrier_by_ωB97M-V_kJ_per_mol": 83.1, "log10_of_the_rate_per_second_with_1_mol_per_L_of_etchant": {"ωB97M-V": 0.6, "PBE0-D3(BJ)": 0.1, "r²SCAN-D4": 1.8, "LC-ωPBE-D3(BJ)": 0.2, "CCSD(T)": -1.7, "ωB97M-V in C-PCM": -1.4}}], "net_reaction": {"about": "That bond's reaction with the neutral reagent, between separate molecules in the continuum with no explicit water, each at 1 mol/L but for water, which is pure. Against eight measured equilibria, ωB97M-V's net reactions are 28 kJ/mol (109%) too favourable for the four in which HF replaces a borate's OH, and 6 (47%) off on average for the rest. Against the NBS tables (Wagman et al., J. Phys. Chem. Ref. Data 11, Suppl. 2, 1982), ωB97M-V in SMD hydrates a lone HF 14 kJ/mol (43%) too weakly, and a water 4 kJ/mol (16%) too strongly, which by itself makes the side with HF too high.", "smiles": "C[Si](O[SiH3])(O[SiH3])O[SiH3] + F >> C[Si](F)(O[SiH3])O[SiH3] + O[SiH3]", "free_energy_at_25_C_kJ_per_mol": {"ωB97M-V": -31.0, "PBE0-D3(BJ)": -27.9, "r²SCAN-D4": -33.5, "LC-ωPBE-D3(BJ)": -26.1, "CCSD(T)": -29.7, "ωB97M-V in C-PCM": -27.6}, "energy_without_thermal_terms_by_ωB97M-V_kJ_per_mol": -24.2}, "other_saddles_or_held_points": {"about": "These are the structures' own B3LYP-D4 energies, with no thermal terms, above the reactants' complex. None is on the paths above.", "list": [{"between": ["the products' complex", "an adduct"], "is_a_saddle": true, "energy_kJ_per_mol": 30.9, "changing_bonds_ang": ["Si–O 2.17"]}, {"between": ["intermediate 1", "an adduct"], "is_a_saddle": true, "energy_kJ_per_mol": 44.6, "changing_bonds_ang": ["O–H 1.22", "O–H 1.19"]}]}, "starts_in_the_search": 9828, "series": ["Si(OSiH₃)₂R–OSiH₃, in which what changes is the group R on the centre", "Si–OSiH₃, with OSiH₃ or CH₃ on the centre, in which what changes is the number of CH₃ groups on the centre", "Si(OSiH₃)₂(CH₃)–OSiH₃ with each etchant"], "structures_ang": {"the separate cluster": ["C -0.436 2.514 -1.015", "Si -0.142 0.832 -0.345", "O -1.552 0.116 0.077", "Si -2.288 -0.923 1.121", "O 0.814 0.897 0.982", "Si 1.932 0.108 1.898", "O 0.594 -0.116 -1.459", "Si 0.783 -1.652 -2.021", "H 0.515 2.979 -1.320", "H -0.908 3.155 -0.255", "H -1.099 2.469 -1.893", "H -1.984 -0.538 2.520", "H -1.806 -2.304 0.877", "H -3.748 -0.852 0.884", "H 2.375 1.025 2.972", "H 1.325 -1.108 2.493", "H 3.090 -0.284 1.059", "H -0.543 -2.267 -2.273", "H 1.557 -1.586 -3.281", "H 1.519 -2.465 -1.022"], "the reactants' complex": ["C 0.378 -1.613 -2.743", "Si 0.146 -0.647 -1.199", "O 0.454 -1.553 0.138", "Si -0.257 -2.727 1.071", "O 1.143 0.633 -1.128", "Si 1.326 2.249 -0.857", "O -1.405 -0.107 -1.047", "Si -2.799 0.056 -1.934", "F 1.313 3.634 2.847", "O 2.550 -0.389 1.710", "O 0.712 1.287 2.848", "O -1.694 0.865 1.645", "H -0.290 -2.489 -2.752", "H 0.154 -0.995 -3.627", "H 1.417 -1.969 -2.822", "H -1.731 -2.590 1.003", "H 0.216 -2.538 2.459", "H 0.149 -4.060 0.570", "H 0.116 2.795 -0.202", "H 1.540 2.929 -2.156", "H 2.511 2.446 0.008", "H -3.844 0.548 -1.010", "H -3.184 -1.258 -2.498", "H -2.581 1.028 -3.030", "H 1.063 2.652 2.822", "H 3.214 0.086 1.187", "H 1.966 -0.813 1.050", "H -0.139 1.105 2.373", "H 1.399 0.708 2.430", "H -2.200 0.188 2.119", "H -1.643 0.539 0.725"], "saddle 1": ["C -0.562 2.375 1.815", "Si -0.162 1.007 0.609", "O 1.566 1.079 0.864", "Si 2.635 0.250 1.766", "O 0.007 1.287 -1.032", "Si 1.364 1.494 -1.942", "O -0.237 -0.612 1.114", "Si -1.454 -1.468 1.837", "F -1.987 0.823 0.234", "O -0.658 -1.480 -2.804", "O -2.610 -0.382 -1.900", "O 0.882 -2.221 -0.851", "H -1.630 2.620 1.889", "H -0.195 2.090 2.816", "H -0.008 3.283 1.527", "H 3.915 1.006 1.796", "H 2.171 0.075 3.170", "H 2.921 -1.101 1.212", "H 0.898 1.671 -3.341", "H 2.120 2.710 -1.555", "H 2.268 0.320 -1.905", "H -0.810 -2.602 2.543", "H -2.180 -0.634 2.823", "H -2.406 -2.016 0.843", "H -2.366 0.105 -1.047", "H -0.040 -1.793 -2.057", "H -0.919 -2.269 -3.307", "H -1.637 -0.956 -2.339", "H -3.283 -1.041 -1.660", "H 0.595 -1.656 -0.097", "H 1.803 -1.966 -1.020"], "intermediate 1": ["C -1.132 0.830 -1.387", "Si 0.407 0.773 -0.332", "O 0.243 0.751 1.357", "Si 0.617 1.937 2.452", "O 1.959 0.724 -0.967", "Si 3.122 1.825 -1.330", "O 0.433 -1.055 -0.349", "Si 1.791 -1.971 -0.560", "F 0.533 2.538 -0.250", "O -1.655 -2.262 0.245", "O -1.873 -0.765 2.327", "O -3.504 -1.853 -1.544", "H -1.986 0.461 -0.794", "H -1.375 1.842 -1.739", "H -1.035 0.161 -2.256", "H 1.998 2.437 2.265", "H 0.521 1.292 3.786", "H -0.342 3.067 2.416", "H 2.669 2.782 -2.369", "H 4.279 1.063 -1.862", "H 3.565 2.579 -0.132", "H 2.871 -1.630 0.397", "H 1.374 -3.374 -0.291", "H 2.320 -1.923 -1.945", "H -4.354 -2.267 -1.325", "H -1.884 -1.772 1.107", "H -0.769 -1.766 -0.073", "H -1.085 -0.240 2.049", "H -1.619 -1.191 3.161", "H -2.391 -2.088 -0.432", "H -3.698 -0.905 -1.625"], "saddle 2": ["C -1.172 0.859 -1.326", "Si 0.376 0.827 -0.289", "O 0.230 0.774 1.392", "Si 0.674 1.903 2.522", "O 1.915 0.712 -0.932", "Si 3.116 1.758 -1.344", "O 0.389 -1.051 -0.315", "Si 1.757 -1.954 -0.603", "F 0.531 2.568 -0.223", "O -1.622 -2.251 0.276", "O -1.984 -0.660 2.339", "O -3.411 -1.961 -1.665", "H -1.997 0.392 -0.766", "H -1.476 1.878 -1.602", "H -1.032 0.267 -2.244", "H 2.068 2.356 2.307", "H 0.583 1.219 3.835", "H -0.240 3.069 2.534", "H 2.675 2.700 -2.401", "H 4.233 0.936 -1.869", "H 3.598 2.527 -0.171", "H 2.857 -1.628 0.333", "H 1.344 -3.361 -0.356", "H 2.225 -1.859 -2.004", "H -4.313 -2.230 -1.428", "H -1.917 -1.753 1.095", "H -0.651 -1.672 -0.042", "H -1.178 -0.162 2.071", "H -1.769 -1.051 3.200", "H -2.325 -2.129 -0.428", "H -3.484 -1.020 -1.894"], "the products' complex": ["C 1.324 -2.688 0.052", "Si -0.354 -2.183 -0.479", "O -1.122 -1.308 0.656", "Si -2.544 -0.688 1.230", "O -0.373 -1.425 -1.910", "Si -0.774 -0.133 -2.852", "O 1.258 1.030 -0.337", "Si 2.661 1.098 -1.206", "F -1.251 -3.520 -0.691", "O 1.127 0.222 2.188", "O -0.516 2.331 2.755", "O -0.784 2.804 0.057", "H 1.800 -3.308 -0.724", "H 1.272 -3.271 0.984", "H 1.957 -1.806 0.229", "H -2.884 0.544 0.483", "H -2.354 -0.378 2.663", "H -3.624 -1.689 1.063", "H 0.461 0.533 -3.320", "H -1.533 -0.636 -4.021", "H -1.609 0.819 -2.086", "H 2.920 -0.182 -1.911", "H 2.511 2.182 -2.203", "H 3.811 1.389 -0.311", "H -0.722 2.546 1.810", "H 0.520 0.941 2.498", "H 0.567 -0.569 2.139", "H -1.366 2.085 3.151", "H -1.589 2.408 -0.309", "H 1.268 0.674 0.600", "H -0.061 2.182 -0.198"]}, "run_times": ["search by a learned potential (OrbMol-v2) plus a model of solvation (31 atoms): 908 s on 32 vCPUs (AMD EPYC).", "convergence of saddles, with the descents to their ends, by B3LYP-D4 in C-PCM water, in PySCF, 4 runs (31 atoms): 698 to 1,303 s each on 16 vCPUs (AMD EPYC).", "relaxation of the lowest candidates by B3LYP-D4 in C-PCM water, in PySCF, 3 runs (31 atoms): 566 to 633 s each on 16 vCPUs (AMD EPYC).", "vibrations by B3LYP-D4 in C-PCM water, in PySCF, 5 runs (31 atoms): 686 to 976 s each on 32 vCPUs (AMD EPYC, Intel Xeon).", "search by a learned potential (OrbMol-v2) plus a model of solvation, 3 runs (11 to 20 atoms): 174 to 353 s each on 16 vCPUs (AMD EPYC).", "relaxation of the lowest candidates by B3LYP-D4 in C-PCM water, in PySCF (20 atoms): 205 s on 8 vCPUs (AMD EPYC).", "vibrations by B3LYP-D4 in C-PCM water, in PySCF, 2 runs (16 to 20 atoms): 168 to 328 s each on 16 vCPUs (AMD EPYC).", "relaxation of the lowest candidates by B3LYP-D4 in C-PCM water, in PySCF, 4 runs (2 to 16 atoms): 12 to 230 s each on 4 vCPUs (AMD EPYC).", "vibrations by B3LYP-D4 in C-PCM water, in PySCF, 3 runs (2 to 11 atoms): 7 to 113 s each on 4 vCPUs (AMD EPYC).", "search by a learned potential (OrbMol-v2) plus a model of solvation, 2 runs (2 to 6 atoms): 11 to 18 s each on 4 vCPUs (AMD EPYC).", "def2-TZVPD single points in PySCF, in four functionals in SMD water, and in ωB97M-V also in C-PCM and a vacuum, 5 runs (31 atoms): 571 to 833 s each on 8 vCPUs (AMD EPYC).", "def2-TZVPD single points in PySCF, in four functionals in SMD water, and in ωB97M-V also in C-PCM and a vacuum, 5 runs (2 to 20 atoms): 11 to 327 s each on 4 vCPUs (AMD EPYC)."]}